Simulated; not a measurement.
{"formula": "C15H15NO4S", "space_group": "P-1", "property": "Bader charges", "method": {"name": "r²SCAN+rVV10, with Bader's analysis of the density", "program": "our DFT code", "known_error": "In our tests on over 100 crystals, our DFT code's and VASP's mean charges of an element differed by 0.01 e in the median, and by about 0.3 e at most, in perchlorates, where our DFT code's match a calculation with all the electrons."}, "notes": ["Sites are numbered by element in the order of the structure's list, and are given only where an element's atoms differ by 0.05 e or more.", "A Bader charge is not an oxidation state: in a salt it's usually smaller, and in an alloy it also counts how the atoms share the space.", "Our own script averages the atoms' charges, and gives any maximum of the density on a bond between two like atoms of a non-metal or metalloid to those atoms.", "The remaining notes are on the crystal's structure and ground state.", "In a crystal of molecules, the gap in r²SCAN+rVV10 was typically 35 to 45% narrower than by G₀W₀ in our tests."], "values": {"mean_charges_e": {"C": 0.14, "H": 0.1, "O": -1.29, "N": -1.47, "S": 3.14}, "charges_of_unlike_sites_e": {"C1": -0.02, "C2": -0.02, "C3": 0.52, "C4": -0.03, "C5": -0.02, "C6": 1.49, "C7": -0.03, "C8": 0.44, "C9": 0.01, "C10": -0.01, "C11": -0.21, "C12": -0.02, "C13": -0.01, "C14": -0.03, "C15": -0.03, "H1": 0.1, "H2": 0.1, "H3": 0.07, "H4": 0.06, "H5": 0.11, "H6": 0.06, "H7": 0.02, "H8": 0.07, "H9": 0.06, "H10": 0.08, "H11": 0.52, "H12": 0.05, "H13": 0.07, "H14": 0.03, "H15": 0.04, "O1": -1.21, "O2": -1.16, "O3": -1.37, "O4": -1.4}, "mean_basin_volumes_Å3": {"C": 10.2, "H": 6.3, "O": 16.8, "N": 14.3, "S": 5.6}}, "structure": {"cell": {"a": 9.132, "b": 9.354, "c": 9.623, "alpha": 71.3, "beta": 63, "gamma": 86.92}, "sites": [["C", "2i", 0.0094, 0.2056, 0.4858], ["C", "2i", 0.0083, 0.3847, 0.2415], ["C", "2i", 0.0397, 0.7589, 0.6379], ["C", "2i", 0.1105, 0.3119, 0.4857], ["C", "2i", 0.1096, 0.4895, 0.2426], ["C", "2i", 0.1469, 0.2689, 0.6284], ["C", "2i", 0.1629, 0.4547, 0.3624], ["C", "2i", 0.1943, 0.8355, 0.7506], ["C", "2i", 0.2816, 0.0439, 0.9643], ["C", "2i", 0.3315, 0.8998, 1.002], ["C", "2i", 0.3808, 0.152, 0.8124], ["C", "2i", 0.427, 0.0271, 0.2637], ["C", "2i", 0.476, 0.8617, 0.889], ["C", "2i", 0.4728, 0.8819, 0.3024], ["C", "2i", 0.4737, 0.2953, 0.0728], ["H", "2i", 0.031, 0.5845, 0.8533], ["H", "2i", 0.0303, 0.9044, 0.4179], ["H", "2i", 0.0923, 0.8089, 0.8757], ["H", "2i", 0.1447, 0.6008, 0.1485], ["H", "2i", 0.167, 0.0708, 0.0513], ["H", "2i", 0.2378, 0.54, 0.3634], ["H", "2i", 0.2697, 0.7404, 0.7426], ["H", "2i", 0.2695, 0.9376, 0.72], ["H", "2i", 0.2549, 0.8167, 0.1218], ["H", "2i", 0.3135, 0.0541, 0.3528], ["H", "2i", 0.3611, 0.4285, 0.4976], ["H", "2i", 0.3408, 0.2931, 0.1137], ["H", "2i", 0.3958, 0.7962, 0.4201], ["H", "2i", 0.4617, 0.6409, 0.0591], ["H", "2i", 0.4981, 0.6416, 0.8625], ["O", "2i", 0.0669, 0.1657, 0.7571], ["O", "2i", 0.135, 0.8698, 0.6307], ["O", "2i", 0.1778, 0.3483, 0.9037], ["O", "2i", 0.4652, 0.445, 0.6872], ["N", "2i", 0.278, 0.3551, 0.6091], ["S", "2i", 0.322, 0.3352, 0.7633]], "relaxed_in": "r²SCAN+rVV10", "starting_structure": "a measured one from the Crystallography Open Database"}, "ground_state": {"method": "r²SCAN+rVV10", "program": "our DFT code", "energy_above_hull_meV_per_atom": 217, "magnetic_order": "none"}, "notes_on_the_results": {"notes": ["The basins leave out 3% of the cell, where the density is under 0.001 electrons per bohr³.", "The remaining notes are on the crystal's structure and ground state.", "Its volume ends 7% smaller than in the measured structure from which it began. The calculation leaves out thermal and zero-point expansion."]}, "run_times": {"this_property": ["Our DFT code, r²SCAN+rVV10 single point with Bader charges (72 atoms, 4×4×4 k-mesh): 26 s on 16 vCPUs (AMD EPYC)."]}}